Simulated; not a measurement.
{"material": "amorphous SiO₂/largely crystalline HfO₂ with an oxide layer of V, at 3.6×10¹⁴ cations/cm²", "family": "thinner and thicker dipole layers between amorphous silica and largely crystalline hafnia", "design": {"dopant": "V", "codopant": null, "share": 50, "cations": 4}, "added_cations_1e14_per_cm2": {"V": 3.63}, "method": "Learned potentials made this structure. NEP89 quenched the two films, and PET-MAD relaxed them, and then, with every mass set to 25 u, melted the middle of the stack at 5000 K, held it at 3200 K for 4.5 ps, cooled it to 1400 K in 9 ps and then to 100 K, and relaxed it. r²SCAN at 500 eV (PAW, Γ point, dipole correction) then relaxed it for up to 12 steps, towards 0.12 eV/Å. Atoms tagged 0 stayed where the potentials put them, and those tagged 2 moved as one body. The undoped stacks' and crystalline oxides' values were calculated beforehand in the DFT code, with the same PAW files. A threshold shift is the vacuum step of a blank, which is the same stack with a layer of HfO₂, less this stack's. The blank's layer has as many cations as this one. What HSE06 adds to the blank is taken from a blank with eight. No cell was tested for whether bonds still join the silica to the hafnia.", "check_against_measurements": "At this dose the method failed its check. With La, Al and Y, mean shifts from the blank were 0.165 V off, where predicting no shift gives 0.166, though the three came out in the measured order. From the stack with no layer, which wasn't the check's zero, they were 0.05 V off. The measured values were interpolated or scaled from other doses, and the other elements and quantities are unchecked at this one. No measured shift was compared for V.", "limits": "There is no silicon channel, gate metal or fixed charge, and the layer was put at the interface by hand. The potentials have no explicit long-range electrostatics. PET-MAD's energies favour large dipoles more than r²SCAN's do, so it probably exaggerates differences between layers. The slab's free faces can set its gap. The melt's height is fixed by an assumed volume for each oxide, which the added thickness mostly repeats.", "note": "This is one small glass. Its step scatters from glass to glass by 0.6 to 1.2 V, depending on the layer, so only the mean of many is a prediction. A state's shares are as the DFT code divides it among the atoms, and another division would give other shares.", "zero_of_the_shifts": "The blank only adds HfO₂ to HfO₂, which should shift nothing, yet its vacuum step lies 0.21 ± 0.05 V from that of the stack with no layer, for an unknown cause. So the zero of these shifts is unsure by about that much, and those from the blank were mostly more negative than the measured ones. This layer's mean shift is negative from the blank and positive from the stack with no layer, so the calculation doesn't show which way it moves a threshold.", "threshold_shift_of_all_cells_V": {"mean": -0.183, "standard_error": 0.064, "cells": 127, "mean_from_the_stack_with_no_layer": 0.032}, "r2SCAN": {"vacuum_step_hafnia_less_silica_eV": -1.958, "slab_gap_eV": 2.811, "highest_filled_state_shares": {"O": 0.96, "Si": 0.04, "Hf": 0.0, "V": 0.0}, "lowest_empty_state_shares": {"O": 0.27, "Si": 0.01, "Hf": 0.04, "V": 0.69}, "threshold_shift_V": 0.971, "largest_force_left_eV_per_angstrom": 0.064, "dopants": {"V": {"effective_coordination_number": 3.62, "oxygen_bond_angstrom": 1.697, "share_of_its_oxygens_on_Si": 0.07, "share_of_its_oxygens_on_Hf": 0.73}}, "Si_O_Si_bridges": 46, "oxygens_on_one_Si": 4, "O_O_bonds": 0}, "structure_from_the_learned_potentials": {"cell_angstrom": [10.5, 10.5, 28.0], "elements": "O O O O O O Si O O O O Si O Si O O O O O O Si Si O O O Si O O Si Si O O Si O O O Si Si O O O Si O Si O Si O O O O O Si Si Si O O Si Si O Si O Si O Si O O O Si O O O Si O O O Hf O O O Hf Hf Hf O O O Hf Hf O O O O O O O O O O O Hf O O Hf O Hf O Hf O O Hf Hf O O Hf O O Hf Hf Hf O O O O O Hf Hf Hf O O O O O O Hf O O O Hf Hf O O Hf Hf O O V V O V O O O V O O O O O O", "tags": "10001101011011010100010001101011110100110100101110011000110110110010001012112222121121221212222111111221211221212112211222212111121221121112221211111111111111", "positions_angstrom": [[0.299, 5.317, 12.412], [0.661, 9.747, 8.026], [6.392, 0.08, 5.761], [7.056, 6.276, 7.651], [9.28, 1.187, 11.633], [6.589, 4.538, 9.573], [3.548, 4.322, 8.273], [8.448, 1.279, 14.335], [1.014, 5.761, 5.403], [1.675, 9.024, 10.403], [5.58, 8.432, 13.3], [2.032, 4.522, 5.702], [4.078, 6.957, 11.583], [6.688, 9.426, 9.837], [0.21, 8.219, 5.908], [8.665, 2.156, 9.314], [8.786, 9.761, 6.751], [3.782, 5.362, 9.49], [6.623, 9.384, 8.175], [3.448, 2.837, 8.92], [7.683, 5.137, 8.582], [4.641, 8.442, 11.979], [4.848, 4.446, 7.304], [6.923, 8.059, 5.826], [3.56, 4.6, 5.05], [10.342, 6.12, 9.41], [5.311, 4.671, 11.723], [0.083, 6.417, 7.814], [1.571, 10.194, 9.284], [8.781, 2.547, 7.775], [7.714, 8.244, 10.263], [2.74, 4.632, 11.74], [1.762, 9.177, 12.04], [3.329, 9.314, 12.392], [0.452, 0.403, 5.648], [0.846, 2.822, 11.729], [10.4, 6.648, 6.204], [6.131, 1.59, 6.328], [0.858, 4.949, 9.924], [7.686, 5.884, 11.683], [1.228, 3.154, 5.253], [1.18, 4.373, 11.43], [7.602, 1.926, 6.888], [0.953, 1.858, 6.214], [10.072, 7.248, 10.579], [5.069, 4.354, 5.697], [8.844, 5.58, 9.545], [5.307, 9.066, 10.621], [7.42, 3.035, 11.472], [2.431, 1.623, 6.824], [10.278, 2.245, 7.268], [0.383, 1.281, 11.477], [8.042, 1.703, 10.733], [3.51, 1.493, 8.016], [5.62, 2.829, 5.376], [5.017, 1.381, 7.482], [8.543, 7.295, 11.298], [6.837, 4.546, 11.197], [8.871, 6.285, 5.718], [4.006, 5.419, 11.109], [0.836, 0.968, 9.951], [7.275, 6.494, 6.059], [6.125, 3.279, 14.383], [0.742, 6.439, 13.479], [2.263, 4.556, 7.314], [8.531, 4.134, 7.643], [7.081, 0.431, 10.386], [10.399, 9.663, 6.58], [6.222, 5.468, 5.304], [3.064, 0.186, 8.825], [8.741, 8.114, 12.684], [7.186, 9.444, 6.64], [9.002, 1.538, 17.015], [4.006, 10.231, 22.938], [3.546, 9.012, 18.664], [9.167, 7.765, 18.722], [9.243, 2.585, 20.936], [7.503, 7.791, 22.892], [7.508, 10.234, 22.94], [5.754, 3.832, 22.52], [8.869, 8.273, 14.637], [7.505, 1.174, 21.415], [7.329, 9.32, 15.766], [9.623, 9.659, 17.949], [4.004, 2.538, 22.887], [7.646, 10.432, 17.468], [4.009, 6.419, 21.414], [9.256, 0.055, 21.126], [5.689, 10.42, 18.082], [4.003, 4.982, 22.946], [7.64, 1.274, 19.218], [2.249, 2.578, 20.935], [0.509, 4.978, 22.95], [9.251, 7.832, 20.934], [5.758, 0.056, 21.123], [0.438, 1.742, 15.345], [9.128, 7.138, 16.888], [2.002, 5.706, 14.231], [2.264, 2.377, 18.775], [7.516, 6.46, 19.314], [10.174, 9.611, 15.184], [5.758, 9.084, 22.512], [5.751, 2.582, 20.932], [5.741, 2.121, 18.761], [7.504, 4.983, 22.95], [9.031, 2.841, 18.741], [5.726, 7.254, 17.362], [0.499, 2.536, 22.89], [9.253, 3.833, 22.524], [5.535, 8.499, 18.894], [5.757, 5.303, 21.13], [3.939, 1.428, 19.374], [7.506, 6.422, 21.42], [4.217, 6.375, 19.309], [4.238, 9.288, 15.96], [2.259, 9.081, 22.513], [0.509, 6.416, 21.417], [5.781, 8.0, 15.245], [9.364, 4.296, 17.479], [2.265, 7.828, 20.928], [7.498, 2.54, 22.893], [4.013, 7.789, 22.886], [9.257, 5.306, 21.138], [2.27, 6.113, 18.677], [4.005, 1.17, 21.412], [8.64, 5.417, 15.932], [0.463, 6.739, 19.252], [7.392, 6.805, 14.945], [0.419, 1.733, 19.141], [0.514, 7.787, 22.884], [1.884, 4.25, 18.463], [2.257, 5.3, 21.127], [9.256, 9.085, 22.518], [6.659, 4.788, 16.535], [1.177, 7.884, 12.866], [0.507, 10.228, 22.943], [6.0, 5.338, 18.454], [0.374, 0.124, 16.653], [4.559, 6.355, 14.833], [2.254, 0.052, 21.124], [0.504, 1.168, 21.417], [2.255, 3.832, 22.52], [2.697, 6.331, 16.774], [5.758, 7.831, 20.928], [3.258, 5.518, 15.374], [5.637, 3.45, 15.857], [7.497, 8.972, 18.885], [3.155, 9.745, 17.177], [4.704, 3.774, 18.239], [10.08, 6.575, 14.6], [3.834, 3.903, 15.655], [9.303, 2.249, 15.247], [6.196, 2.021, 16.716], [7.187, 3.726, 18.983], [2.376, 0.913, 17.246], [1.701, 9.013, 16.81], [9.068, 3.889, 14.725], [1.029, 0.098, 12.408]]}, "structure_after_r2SCAN": {"cell_angstrom": [10.5, 10.5, 28.0], "elements": "O O O O O O Si O O O O Si O Si O O O O O O Si Si O O O Si O O Si Si O O Si O O O Si Si O O O Si O Si O Si O O O O O Si Si Si O O Si Si O Si O Si O Si O O O Si O O O Si O O O Hf O O O Hf Hf Hf O O O Hf Hf O O O O O O O O O O O Hf O O Hf O Hf O Hf O O Hf Hf O O Hf O O Hf Hf Hf O O O O O Hf Hf Hf O O O O O O Hf O O O Hf Hf O O Hf Hf O O V V O V O O O V O O O O O O", "tags": "10001101011011010100010001101011110100110100101110011000110110110010001012112222121121221212222111111221211221212112211222212111121221121112221211111111111111", "positions_angstrom": [[0.327, 5.367, 12.393], [0.661, 9.747, 8.026], [6.392, 0.08, 5.761], [7.056, 6.276, 7.651], [9.293, 1.214, 11.618], [6.588, 4.559, 9.58], [3.548, 4.322, 8.273], [8.576, 1.427, 14.285], [1.014, 5.761, 5.403], [1.678, 9.052, 10.385], [5.625, 8.493, 13.193], [2.032, 4.522, 5.702], [4.053, 6.994, 11.556], [6.69, 9.434, 9.82], [0.21, 8.219, 5.908], [8.656, 2.153, 9.31], [8.786, 9.761, 6.751], [3.784, 5.375, 9.479], [6.623, 9.384, 8.175], [3.448, 2.837, 8.92], [7.683, 5.137, 8.582], [4.639, 8.478, 11.911], [4.848, 4.446, 7.304], [6.923, 8.059, 5.826], [3.56, 4.6, 5.05], [10.343, 6.12, 9.397], [5.322, 4.723, 11.725], [0.083, 6.417, 7.814], [1.568, 10.218, 9.266], [8.781, 2.547, 7.775], [7.698, 8.24, 10.245], [2.754, 4.652, 11.728], [1.792, 9.241, 12.004], [3.355, 9.374, 12.361], [0.452, 0.403, 5.648], [0.844, 2.858, 11.718], [10.4, 6.648, 6.204], [6.131, 1.59, 6.328], [0.864, 4.956, 9.91], [7.708, 5.905, 11.687], [1.228, 3.154, 5.253], [1.195, 4.401, 11.414], [7.602, 1.926, 6.888], [0.953, 1.858, 6.214], [10.081, 7.267, 10.538], [5.069, 4.354, 5.697], [8.851, 5.567, 9.548], [5.282, 9.082, 10.546], [7.412, 3.044, 11.461], [2.431, 1.623, 6.824], [10.278, 2.245, 7.268], [0.39, 1.321, 11.447], [8.037, 1.709, 10.73], [3.51, 1.493, 8.016], [5.62, 2.829, 5.376], [5.017, 1.381, 7.482], [8.557, 7.312, 11.266], [6.847, 4.568, 11.2], [8.871, 6.285, 5.718], [4.014, 5.448, 11.094], [0.835, 0.999, 9.924], [7.275, 6.494, 6.059], [6.274, 3.4, 14.252], [0.8, 6.506, 13.421], [2.263, 4.556, 7.314], [8.531, 4.134, 7.643], [7.093, 0.42, 10.401], [10.399, 9.663, 6.58], [6.222, 5.468, 5.304], [3.064, 0.186, 8.825], [8.798, 8.173, 12.624], [7.186, 9.444, 6.64], [9.08, 1.654, 16.914], [4.071, 10.38, 22.81], [3.626, 9.096, 18.521], [9.244, 7.921, 18.598], [9.307, 2.733, 20.808], [7.567, 7.939, 22.764], [7.573, 10.382, 22.812], [5.818, 3.98, 22.392], [8.97, 8.402, 14.559], [7.57, 1.322, 21.287], [7.407, 9.44, 15.64], [9.705, 9.796, 17.833], [4.068, 2.687, 22.759], [7.714, 10.562, 17.332], [4.073, 6.567, 21.286], [9.32, 0.203, 20.998], [5.751, 10.544, 17.949], [4.067, 5.13, 22.818], [7.707, 1.406, 19.094], [2.313, 2.726, 20.807], [0.573, 5.126, 22.822], [9.315, 7.98, 20.807], [5.822, 0.204, 20.995], [0.536, 1.933, 15.298], [9.184, 7.264, 16.786], [2.078, 5.794, 14.156], [2.349, 2.53, 18.643], [7.565, 6.61, 19.19], [10.267, 9.763, 15.08], [5.822, 9.232, 22.384], [5.816, 2.73, 20.804], [5.809, 2.249, 18.626], [7.568, 5.131, 22.822], [9.104, 2.952, 18.614], [5.812, 7.366, 17.228], [0.563, 2.684, 22.763], [9.317, 3.981, 22.397], [5.622, 8.61, 18.755], [5.822, 5.451, 21.002], [4.008, 1.567, 19.253], [7.57, 6.57, 21.292], [4.293, 6.502, 19.188], [4.328, 9.404, 15.834], [2.324, 9.229, 22.385], [0.574, 6.564, 21.29], [5.869, 8.105, 15.126], [9.436, 4.365, 17.308], [2.329, 7.976, 20.8], [7.562, 2.688, 22.765], [4.077, 7.937, 22.758], [9.321, 5.454, 21.01], [2.345, 6.271, 18.563], [4.07, 1.318, 21.285], [8.715, 5.544, 15.796], [0.525, 6.883, 19.132], [7.479, 6.927, 14.832], [0.502, 1.882, 19.01], [0.578, 7.935, 22.757], [1.961, 4.407, 18.366], [2.322, 5.448, 21.0], [9.321, 9.233, 22.39], [6.741, 4.899, 16.414], [1.206, 7.95, 12.818], [0.571, 10.376, 22.816], [6.072, 5.456, 18.324], [0.463, 0.272, 16.541], [4.664, 6.436, 14.725], [2.318, 0.2, 20.996], [0.569, 1.316, 21.289], [2.319, 3.98, 22.392], [2.826, 6.421, 16.67], [5.823, 7.979, 20.8], [3.362, 5.6, 15.262], [5.738, 3.566, 15.713], [7.569, 9.115, 18.752], [3.249, 9.866, 17.046], [4.77, 3.897, 18.102], [10.162, 6.686, 14.556], [3.932, 3.981, 15.532], [9.4, 2.44, 15.18], [6.299, 2.148, 16.592], [7.259, 3.856, 18.856], [2.472, 1.037, 17.134], [1.781, 9.15, 16.678], [9.16, 4.045, 14.566], [1.058, 0.153, 12.377]]}, "run_times": ["melt and quench of 2 cells with the learned potential PET-MAD, 64 runs (158 atoms): 4,164 to 5,514 s each on 4 vCPUs (AMD EPYC).", "r²SCAN relaxation, 128 runs (158 atoms): 107 to 878 s each on 16 vCPUs (AMD EPYC, Intel Xeon).", "HSE06 single point, 4 runs (158 atoms): 490 to 1,251 s each on 16 vCPUs (AMD EPYC, Intel Xeon)."]}